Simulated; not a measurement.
{"material": "amorphous Si₀.₇Hf₀.₃O₂ on GaAs", "family": "amorphous insulators on silicon, germanium and other cubic channels", "design": {"channel": "GaAs", "host": "Si", "guest": "Hf", "share": 0.3, "nitrogen": 0}, "what": "one cell of amorphous Si₀.₇Hf₀.₃O₂", "formula": "Hf11O74Si26", "method": "Quenched from the melt with the learned potential PET-MAD, which also gave the vibrations, and relaxed with its cell in r²SCAN (our DFT code). The gap with vibrations is from one snapshot, so its difference from the gap at rest is noisy. A gap is at Γ. It passes over one filled level for every 20 anions, and up to as many empty ones that are spread over fewer than ten atoms. The optical permittivity is from r²SCAN in VASP.", "check_against_measurements": {"summary": "This method failed its check, against internal photoemission from one group on 12 channels and photoemission from seven groups on silicon. Between channels, a change in the insulator's conduction edge over the channel's valence edge was 0.68 eV off (root mean square), where 0.5 was allowed and predicting no change gives 0.70. A change of insulator was 0.69 eV off for electrons, against 0.64, and 0.87 for holes, against 0.92. Without silica, both were about twice as far off as predicting no change. Against internal photoemission, the conduction edges of insulators other than silica lay 0.5 eV too low on silicon, on average, and 0.5 eV too high on germanium. Barriers for holes were 0.7 eV too high on average, and Al₂O₃'s and HfO₂'s on silicon 0.9 to 2.3 eV too high. Nine of the alloy channels weren't compared, SiGe among them. The channel's gap, which the barrier for electrons subtracts, is unchecked, as are the density, the permittivity and the bonds.", "properties": {}}, "caveats": ["By our own rule, a cell is partly crystallised if its cations' strongest Bragg peak is over half a perfect crystal's. Glassy ones have 0.15 to 0.4 of it, and some lie between.", "The hybrid's gaps of these glasses can miss those of real films by about 2 eV either way. Silica's is 9.9 eV against a measured 8.9 (Afanas'ev and Stesmans, 2000)."], "quench_ps": 13.8, "partly_crystallised": false, "density_g_cm3": 3.589, "optical_permittivity_zz": 2.383, "gap_ev": {"r2scan": 5.338, "hse06": 6.485, "dielectric_dependent_pbe0": 8.958, "dielectric_dependent_pbe0_with_vibrations": 8.832}, "cations": {"Hf": {"anions_around": 5.0, "median_bond_angstrom": 1.978}, "Si": {"anions_around": 4.0, "median_bond_angstrom": 1.617}}, "largest_force_left_ev_angstrom": 0.032, "structure_from_learned_potential": {"lattice_angstrom": [[12.159, 0.0, 0.0], [0.0, 12.159, 0.0], [0.0, 0.0, 12.159]], "sites_fractional": [["Si", 0.1137, 0.7872, 0.8956], ["O", 0.6716, 0.2687, 0.0517], ["O", 0.9274, 0.2919, 0.7727], ["Si", 0.0683, 0.0177, 0.4469], ["Si", 0.375, 0.7142, 0.6164], ["Si", 0.9701, 0.4032, 0.5059], ["O", 0.5534, 0.2569, 0.4718], ["Si", 0.1779, 0.0532, 0.1461], ["Si", 0.2619, 0.6168, 0.2498], ["O", 0.1597, 0.5317, 0.2546], ["Hf", 0.6393, 0.765, 0.3835], ["O", 0.0544, 0.0946, 0.1723], ["O", 0.6557, 0.6343, 0.8285], ["Hf", 0.9071, 0.1186, 0.1121], ["Si", 0.7823, 0.3404, 0.074], ["Hf", 0.4986, 0.6254, 0.8092], ["O", 0.1366, 0.1195, 0.394], ["O", 0.1816, 0.922, 0.1858], ["Si", 0.4303, 0.5698, 0.4335], ["O", 0.6381, 0.3256, 0.7009], ["O", 0.1367, 0.9081, 0.8485], ["O", 0.9949, 0.7916, 0.9588], ["O", 0.431, 0.3176, 0.6387], ["Si", 0.9558, 0.2996, 0.9043], ["O", 0.9441, 0.7473, 0.5575], ["O", 0.299, 0.2806, 0.9199], ["Hf", 0.0237, 0.1752, 0.6565], ["O", 0.8107, 0.0498, 0.9987], ["O", 0.3385, 0.9054, 0.3337], ["O", 0.4955, 0.714, 0.6705], ["O", 0.2538, 0.5288, 0.9575], ["O", 0.9391, 0.0073, 0.4162], ["O", 0.6491, 0.895, 0.277], ["O", 0.4962, 0.2613, 0.8444], ["Si", 0.4163, 0.2272, 0.9452], ["Si", 0.5712, 0.2297, 0.1269], ["O", 0.7568, 0.712, 0.6518], ["O", 0.3532, 0.6153, 0.5312], ["O", 0.8673, 0.6694, 0.8342], ["O", 0.0372, 0.6392, 0.3981], ["Si", 0.0393, 0.5367, 0.3117], ["O", 0.3391, 0.2836, 0.4401], ["O", 0.0432, 0.308, 0.5628], ["O", 0.3457, 0.037, 0.4968], ["Si", 0.2087, 0.865, 0.3008], ["Si", 0.7383, 0.979, 0.9163], ["O", 0.7904, 0.8574, 0.9025], ["O", 0.5652, 0.0916, 0.1287], ["O", 0.4285, 0.0926, 0.9566], ["O", 0.0575, 0.3817, 0.9227], ["Hf", 0.8059, 0.6002, 0.1682], ["O", 0.8404, 0.9209, 0.6455], ["O", 0.7634, 0.8357, 0.4692], ["Hf", 0.5017, 0.9647, 0.258], ["O", 0.073, 0.0423, 0.5769], ["O", 0.8477, 0.1475, 0.636], ["Si", 0.8284, 0.8037, 0.5869], ["O", 0.9509, 0.5611, 0.2172], ["O", 0.7903, 0.5004, 0.7199], ["O", 0.4817, 0.4684, 0.7807], ["O", 0.844, 0.3518, 0.956], ["O", 0.9881, 0.1808, 0.9603], ["O", 0.8318, 0.0192, 0.2158], ["Si", 0.8687, 0.7554, 0.9361], ["O", 0.9603, 0.0485, 0.7776], ["O", 0.1368, 0.6606, 0.5935], ["O", 0.7476, 0.4589, 0.1206], ["O", 0.4611, 0.2714, 0.0657], ["O", 0.3144, 0.6364, 0.131], ["Si", 0.7681, 0.6257, 0.757], ["Si", 0.2988, 0.6473, 0.9996], ["Si", 0.8433, 0.037, 0.7125], ["Si", 0.4449, 0.3278, 0.5068], ["O", 0.685, 0.1102, 0.3847], ["O", 0.1882, 0.4964, 0.736], ["Hf", 0.2941, 0.1417, 0.3783], ["Si", 0.3855, 0.916, 0.4669], ["O", 0.1324, 0.9051, 0.4023], ["Hf", 0.7899, 0.99, 0.3602], ["O", 0.5116, 0.8932, 0.4266], ["Hf", 0.0988, 0.0649, 0.8799], ["O", 0.2106, 0.7449, 0.9777], ["O", 0.2762, 0.1133, 0.2157], ["O", 0.7388, 0.0364, 0.7949], ["Hf", 0.7951, 0.3443, 0.6782], ["O", 0.8426, 0.3663, 0.5261], ["O", 0.3594, 0.5649, 0.3226], ["Si", 0.0223, 0.6433, 0.5297], ["O", 0.5309, 0.6541, 0.4197], ["O", 0.1389, 0.1783, 0.7729], ["O", 0.456, 0.9236, 0.1066], ["O", 0.2184, 0.7342, 0.2964], ["O", 0.6092, 0.9668, 0.9521], ["O", 0.8599, 0.2677, 0.1531], ["O", 0.474, 0.1098, 0.3323], ["Si", 0.5813, 0.1886, 0.3638], ["O", 0.0075, 0.4253, 0.3787], ["O", 0.5905, 0.2654, 0.2536], ["O", 0.3439, 0.8286, 0.5558], ["Si", 0.5136, 0.3441, 0.7418], ["Si", 0.5107, 0.0143, 0.0254], ["Hf", 0.2053, 0.4061, 0.8715], ["O", 0.8201, 0.6998, 0.0461], ["O", 0.1906, 0.0626, 0.0149], ["O", 0.1022, 0.6908, 0.8031], ["O", 0.7226, 0.6711, 0.2857], ["O", 0.4744, 0.4511, 0.4687], ["O", 0.416, 0.6701, 0.9407], ["O", 0.9778, 0.5235, 0.5676], ["O", 0.3012, 0.6833, 0.7245], ["Si", 0.1779, 0.6267, 0.7156]]}, "structure_after_r2scan": {"lattice_angstrom": [[12.314, 0.36, 0.017], [0.36, 11.809, 0.199], [0.017, 0.199, 12.35]], "sites_fractional": [["Si", 0.1077, 0.7749, 0.8987], ["O", 0.662, 0.2877, 0.0491], ["O", 0.9157, 0.292, 0.7804], ["Si", 0.0695, 0.032, 0.4411], ["Si", 0.3743, 0.7181, 0.6115], ["Si", 0.9654, 0.4112, 0.5086], ["O", 0.5528, 0.2533, 0.4609], ["Si", 0.1819, 0.0589, 0.1443], ["Si", 0.2674, 0.6091, 0.252], ["O", 0.1665, 0.5281, 0.2681], ["Hf", 0.6475, 0.7647, 0.3949], ["O", 0.0555, 0.0916, 0.1713], ["O", 0.6476, 0.6375, 0.8262], ["Hf", 0.9055, 0.1014, 0.1165], ["Si", 0.7756, 0.3404, 0.0832], ["Hf", 0.4944, 0.6188, 0.8046], ["O", 0.1333, 0.1395, 0.3929], ["O", 0.1997, 0.9235, 0.1823], ["Si", 0.4367, 0.5753, 0.4289], ["O", 0.6401, 0.3139, 0.6916], ["O", 0.1256, 0.9036, 0.863], ["O", 0.991, 0.7674, 0.9596], ["O", 0.4355, 0.3052, 0.6338], ["Si", 0.9458, 0.3005, 0.9083], ["O", 0.9469, 0.7596, 0.5621], ["O", 0.2994, 0.2704, 0.9019], ["Hf", 0.0251, 0.1708, 0.6603], ["O", 0.8119, 0.0388, 0.0055], ["O", 0.344, 0.9017, 0.3381], ["O", 0.4935, 0.7085, 0.6638], ["O", 0.2474, 0.5099, 0.9627], ["O", 0.9401, 0.0276, 0.4146], ["O", 0.6495, 0.8919, 0.2847], ["O", 0.5009, 0.2487, 0.8369], ["Si", 0.418, 0.2216, 0.9348], ["Si", 0.5631, 0.2391, 0.117], ["O", 0.7604, 0.7189, 0.658], ["O", 0.3543, 0.6339, 0.5153], ["O", 0.8595, 0.6509, 0.8428], ["O", 0.0374, 0.6492, 0.3993], ["Si", 0.0446, 0.5433, 0.3172], ["O", 0.3412, 0.2997, 0.4363], ["O", 0.0367, 0.311, 0.5717], ["O", 0.3395, 0.0509, 0.4851], ["Si", 0.2179, 0.8675, 0.3006], ["Si", 0.7428, 0.9784, 0.9186], ["O", 0.7973, 0.8548, 0.8924], ["O", 0.5679, 0.0966, 0.1244], ["O", 0.4312, 0.0846, 0.9584], ["O", 0.0493, 0.3758, 0.9205], ["Hf", 0.8115, 0.6021, 0.1791], ["O", 0.8352, 0.9309, 0.651], ["O", 0.7657, 0.8462, 0.4759], ["Hf", 0.5014, 0.9632, 0.2637], ["O", 0.0759, 0.0439, 0.571], ["O", 0.8471, 0.1578, 0.6383], ["Si", 0.8286, 0.8124, 0.5936], ["O", 0.9611, 0.5697, 0.2188], ["O", 0.7802, 0.4978, 0.7179], ["O", 0.486, 0.4619, 0.7691], ["O", 0.842, 0.358, 0.9708], ["O", 0.9784, 0.1737, 0.9644], ["O", 0.8492, 0.9856, 0.2187], ["Si", 0.8655, 0.7421, 0.9375], ["O", 0.961, 0.0488, 0.7776], ["O", 0.1383, 0.6594, 0.5897], ["O", 0.7535, 0.4593, 0.1411], ["O", 0.4547, 0.2769, 0.0489], ["O", 0.3124, 0.6181, 0.1306], ["Si", 0.7621, 0.6238, 0.7609], ["Si", 0.2952, 0.6271, 0.001], ["Si", 0.8429, 0.0452, 0.7191], ["Si", 0.4473, 0.3288, 0.5045], ["O", 0.685, 0.114, 0.3582], ["O", 0.1925, 0.4906, 0.7344], ["Hf", 0.2875, 0.1627, 0.371], ["Si", 0.3851, 0.9238, 0.4683], ["O", 0.1357, 0.9167, 0.393], ["Hf", 0.798, 0.9896, 0.361], ["O", 0.5123, 0.898, 0.4353], ["Hf", 0.0962, 0.0658, 0.8884], ["O", 0.205, 0.73, 0.9789], ["O", 0.2709, 0.1236, 0.214], ["O", 0.7424, 0.0514, 0.8037], ["Hf", 0.7927, 0.3398, 0.6709], ["O", 0.8398, 0.3797, 0.5221], ["O", 0.3691, 0.5552, 0.3213], ["Si", 0.0237, 0.6505, 0.5295], ["O", 0.5334, 0.658, 0.4049], ["O", 0.1364, 0.1744, 0.7758], ["O", 0.4702, 0.9191, 0.1144], ["O", 0.2266, 0.7324, 0.2963], ["O", 0.6179, 0.9633, 0.9571], ["O", 0.841, 0.2468, 0.1604], ["O", 0.47, 0.1159, 0.3243], ["Si", 0.5748, 0.1936, 0.3488], ["O", 0.01, 0.4308, 0.3853], ["O", 0.5715, 0.2782, 0.2413], ["O", 0.3409, 0.8446, 0.5639], ["Si", 0.5167, 0.3327, 0.7327], ["Si", 0.5196, 0.011, 0.0308], ["Hf", 0.1954, 0.3983, 0.8702], ["O", 0.8129, 0.6987, 0.05], ["O", 0.1937, 0.0716, 0.0147], ["O", 0.1052, 0.6902, 0.7976], ["O", 0.7418, 0.6711, 0.3051], ["O", 0.4826, 0.4568, 0.4821], ["O", 0.4078, 0.6473, 0.9371], ["O", 0.9742, 0.5324, 0.5683], ["O", 0.3025, 0.6771, 0.7161], ["Si", 0.1811, 0.6253, 0.7105]]}, "run_times": ["r²SCAN and HSE06 on the channel's crystal in our DFT code (8 atoms): 46 s on 16 vCPUs (Intel Xeon).", "melt, quench and vibrations of the glass with PET-MAD, 6 runs (111 atoms): 2,100 to 2,562 s each on 4 vCPUs (AMD EPYC).", "r²SCAN relaxation of the glass in our DFT code, 6 runs (111 atoms): 136 to 384 s each on 16 vCPUs (AMD EPYC, Intel Xeon).", "levels of the glass in our DFT code, once with HSE06 and twice with dielectric-dependent PBE0, 6 runs (111 atoms): 381 to 595 s each on 16 vCPUs (AMD EPYC, Intel Xeon).", "melt and quench of the insulator on the channel with PET-MAD, 10 runs (241 atoms): 856 to 1,447 s each on 16 vCPUs (AMD EPYC, Intel Xeon).", "r²SCAN relaxation of the stack in our DFT code, 10 runs (241 atoms): 224 to 733 s each on 16 vCPUs (AMD EPYC, Intel Xeon)."]}